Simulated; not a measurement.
{"series": "Knocking O, kicked with any ligands of its own, off bare TiN(100), along the normal, after a modification (6 in the cell, or 8.4 per nm²)", "what_changes": "the modifier, and with it the site", "about": "These values are gathered from the members' own records, and the series may have further members that aren't given here. A pair of members is compared in the methods that have both. The methods disagree on it if two put it in opposite orders, each by more than any stated margin, and it's otherwise too close to tell if one is within that margin. Signs are counted likewise. A percentage is null where the mean size is within the margin. Agreement between methods doesn't show that they're right.", "quantities": [{"quantity": "the least kick that takes it off, in eV", "methods_and_checks": ["Molecular dynamics in r²SCAN in VASP, on few k-points, with each threshold found to within 3%. Where surfaces are compared, each has one site, chosen for its few bonds to the host, and beside a foreign atom if any is. It needn't be the easiest site. A group's atoms all get the same velocity, and the threshold for a recoil of just one of them could be quite different. A sample was searched again in other functionals. Three thresholds in r²SCAN were checked against electron-beam damage. A threshold's largest part is the energy to free an atom, which was checked by 24 elements' cohesive energies, without zero-point or spin–orbit terms. In r²SCAN those are a mean of 0.36 eV (6%) off, and the differences between elements 0.51 eV (25%), of which 94% have the right sign. The three thresholds meet the marks that were set beforehand, and those differences miss theirs, of 20%. Neither check has a surface of this sort, so it's unchecked."], "members": [{"member": "N replaced by 2 O: O from atom 56, with 2 bonds to Ti", "r²SCAN": 10.6}, {"member": "N replaced by O: O from atom 44, with 5 bonds to Ti", "r²SCAN": 9.3}, {"member": "added O: O from atom 65, with 2 bonds to Ti", "r²SCAN": 10.5}]}, {"quantity": "the frozen removal energy, in eV", "methods_and_checks": ["In VASP, on few k-points. The energy to take the kicked atoms far away with every atom frozen, theirs and the slab's, as single points on the r²SCAN structure. The slab and the free atoms are each neutral, and each the lowest that a few starting spins led to. The other methods start from r²SCAN's electronic states, and only rVV10 has long-range dispersion. Nothing relaxes, so it's more than a desorption energy. It can't be measured."], "members": [{"member": "N replaced by 2 O: O from atom 56, with 2 bonds to Ti", "r²SCAN": 9.27, "r²SCAN+rVV10": 9.32, "PBEsol": 9.69, "RPBE": 8.78}, {"member": "N replaced by O: O from atom 44, with 5 bonds to Ti", "r²SCAN": 8.44, "r²SCAN+rVV10": 8.56, "PBEsol": 8.89, "RPBE": 7.74}, {"member": "added O: O from atom 65, with 2 bonds to Ti", "r²SCAN": 8.74, "r²SCAN+rVV10": 8.81, "PBEsol": 9.04, "RPBE": 8.14}], "agreement": {"margin": 0.1, "all methods": {"on_each_member's_sign": {"agree": 3, "disagree": 0}, "on_each_pair's_order": {"agree": 3, "disagree": 0}}, "r²SCAN+rVV10 against r²SCAN": {"on_each_member's_sign": {"agree": 3, "disagree": 0}, "on_each_pair's_order": {"agree": 3, "disagree": 0}, "mean_difference": 0.08, "mean_absolute_difference_as_percent_of_the_mean_size": 0.9, "mean_absolute_difference_in_changes_between_members_as_percent_of_their_mean_size": 8.4}, "PBEsol against r²SCAN": {"on_each_member's_sign": {"agree": 3, "disagree": 0}, "on_each_pair's_order": {"agree": 3, "disagree": 0}, "mean_difference": 0.39, "mean_absolute_difference_as_percent_of_the_mean_size": 4.4, "mean_absolute_difference_in_changes_between_members_as_percent_of_their_mean_size": 18.1}, "RPBE against r²SCAN": {"on_each_member's_sign": {"agree": 3, "disagree": 0}, "on_each_pair's_order": {"agree": 3, "disagree": 0}, "mean_difference": -0.597, "mean_absolute_difference_as_percent_of_the_mean_size": 6.8, "mean_absolute_difference_in_changes_between_members_as_percent_of_their_mean_size": 25.3}}}]}